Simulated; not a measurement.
{"series": "dissociative adsorption, as the cover of the other sites changes (reaction: AsH₂C(CH₃)₃(g) → AsHC(CH₃)₃* + H*; crystal: Ge; face: (001)-2×1; at the two atoms of one dimer (bare Ge and bare Ge))", "what_changes": "the cover of the other sites", "about": "These values are gathered from the members' own records, and the series may have further members that aren't given here. A pair of members is compared in the methods that have both. The methods disagree on it if two put it in opposite orders, each by more than any stated margin, and it's otherwise too close to tell if one is within that margin. Signs are counted likewise. A percentage is null where the mean size is within the margin. Agreement between methods doesn't show that they're right.", "quantities": [{"quantity": "the barrier from the lowest earlier minimum on the surface to the saddle, in eV", "methods_and_checks": [{"for": ["Cl", "H"], "about": "Plane-wave PAW DFT on slabs in the DFT code, with no zero-point terms. A learned potential proposed the structures, r²SCAN+rVV10 converged them, and any other method is a single point on those. This sort of step missed our check against measurements. Against 3 measured activation energies of hydrides' and HCl's sticking on Si(001) and Ge(001), with zero-point terms added and the lowest of our mechanisms for each, r²SCAN+rVV10 was off by 0.33 eV on average (98% of their mean size), and too low in each. On the same structures the error was 0.26 eV (77%) in HSE06-D3(BJ), 0.21 eV (62%) in rev-vdW-DF2, 0.19 eV (57%) in RPBE. An apparent activation energy of sticking is only a rough measure of the saddle's energy from the gas. RPBE has no dispersion term, so can put a state that dispersion binds, as it does a large adsorbed molecule, far too high. The methods' agreement is therefore also counted without it. A value “on a cluster” is a hybrid's on the slab, corrected to the named method on a cluster that is cut from it, and so isn't independent of that hybrid's."}, {"for": ["none"], "about": "Plane-wave PAW DFT on slabs in the DFT code, with no zero-point terms. A learned potential proposed the structures, r²SCAN+rVV10 converged them, and any other method is a single point on those. This sort of step missed our check against measurements. Against 3 measured activation energies of hydrides' and HCl's sticking on Si(001) and Ge(001), with zero-point terms added and the lowest of our mechanisms for each, r²SCAN+rVV10 was off by 0.33 eV on average (98% of their mean size), and too low in each. On the same structures the error was 0.26 eV (77%) in HSE06-D3(BJ), 0.21 eV (62%) in rev-vdW-DF2, 0.19 eV (57%) in RPBE. An apparent activation energy of sticking is only a rough measure of the saddle's energy from the gas. RPBE has no dispersion term, so can put a state that dispersion binds, as it does a large adsorbed molecule, far too high. The methods' agreement is therefore also counted without it."}], "members": [{"member": "Cl", "r²SCAN+rVV10": 0.95, "HSE06-D3(BJ)": 1.13, "rev-vdW-DF2": 1.01, "RPBE": 0.97, "ωB97M-V on a cluster": 1.42}, {"member": "H", "r²SCAN+rVV10": 0.61, "HSE06-D3(BJ)": 0.69, "rev-vdW-DF2": 0.62, "RPBE": 0.53, "ωB97M-V on a cluster": 0.96}, {"member": "none", "r²SCAN+rVV10": 0.69, "HSE06-D3(BJ)": 0.81, "rev-vdW-DF2": 0.7, "RPBE": 0.67}], "agreement": {"margin": 0.03, "all methods but RPBE and ωB97M-V on a cluster": {"on_each_member's_sign": {"agree": 3, "disagree": 0}, "on_each_pair's_order": {"agree": 3, "disagree": 0}}, "all methods": {"on_each_member's_sign": {"agree": 3, "disagree": 0}, "on_each_pair's_order": {"agree": 3, "disagree": 0}}, "HSE06-D3(BJ) against r²SCAN+rVV10": {"on_each_member's_sign": {"agree": 3, "disagree": 0}, "on_each_pair's_order": {"agree": 3, "disagree": 0}, "mean_difference": 0.127, "mean_absolute_difference_as_percent_of_the_mean_size": 16.9, "mean_absolute_difference_in_changes_between_members_as_percent_of_their_mean_size": 29.4}, "rev-vdW-DF2 against r²SCAN+rVV10": {"on_each_member's_sign": {"agree": 3, "disagree": 0}, "on_each_pair's_order": {"agree": 3, "disagree": 0}, "mean_difference": 0.0267, "mean_absolute_difference_as_percent_of_the_mean_size": 3.6, "mean_absolute_difference_in_changes_between_members_as_percent_of_their_mean_size": 14.7}, "RPBE against r²SCAN+rVV10": {"on_each_member's_sign": {"agree": 3, "disagree": 0}, "on_each_pair's_order": {"agree": 3, "disagree": 0}, "mean_difference": -0.0267, "mean_absolute_difference_as_percent_of_the_mean_size": 5.3, "mean_absolute_difference_in_changes_between_members_as_percent_of_their_mean_size": 29.4}, "ωB97M-V on a cluster against r²SCAN+rVV10": {"on_each_member's_sign": {"agree": 2, "disagree": 0}, "on_each_pair's_order": {"agree": 1, "disagree": 0}, "mean_difference": 0.41, "mean_absolute_difference_as_percent_of_the_mean_size": 52.6, "mean_absolute_difference_in_changes_between_members_as_percent_of_their_mean_size": 35.3}}}, {"quantity": "the largest rise on the whole way from the reactants to the products, any desorption included, in eV", "methods_and_checks": [{"for": ["Cl", "H"], "about": "Plane-wave PAW DFT on slabs in the DFT code, with no zero-point terms. A learned potential proposed the structures, r²SCAN+rVV10 converged them, and any other method is a single point on those. This sort of step missed our check against measurements. Against 3 measured activation energies of hydrides' and HCl's sticking on Si(001) and Ge(001), with zero-point terms added and the lowest of our mechanisms for each, r²SCAN+rVV10 was off by 0.33 eV on average (98% of their mean size), and too low in each. On the same structures the error was 0.26 eV (77%) in HSE06-D3(BJ), 0.21 eV (62%) in rev-vdW-DF2, 0.19 eV (57%) in RPBE. An apparent activation energy of sticking is only a rough measure of the saddle's energy from the gas. RPBE has no dispersion term, so can put a state that dispersion binds, as it does a large adsorbed molecule, far too high. The methods' agreement is therefore also counted without it. A value “on a cluster” is a hybrid's on the slab, corrected to the named method on a cluster that is cut from it, and so isn't independent of that hybrid's."}, {"for": ["none"], "about": "Plane-wave PAW DFT on slabs in the DFT code, with no zero-point terms. A learned potential proposed the structures, r²SCAN+rVV10 converged them, and any other method is a single point on those. This sort of step missed our check against measurements. Against 3 measured activation energies of hydrides' and HCl's sticking on Si(001) and Ge(001), with zero-point terms added and the lowest of our mechanisms for each, r²SCAN+rVV10 was off by 0.33 eV on average (98% of their mean size), and too low in each. On the same structures the error was 0.26 eV (77%) in HSE06-D3(BJ), 0.21 eV (62%) in rev-vdW-DF2, 0.19 eV (57%) in RPBE. An apparent activation energy of sticking is only a rough measure of the saddle's energy from the gas. RPBE has no dispersion term, so can put a state that dispersion binds, as it does a large adsorbed molecule, far too high. The methods' agreement is therefore also counted without it."}], "members": [{"member": "Cl", "r²SCAN+rVV10": 0.95, "HSE06-D3(BJ)": 1.13, "rev-vdW-DF2": 1.01, "RPBE": 0.97, "ωB97M-V on a cluster": 1.42}, {"member": "H", "r²SCAN+rVV10": 0.61, "HSE06-D3(BJ)": 0.69, "rev-vdW-DF2": 0.62, "RPBE": 0.53, "ωB97M-V on a cluster": 0.96}, {"member": "none", "r²SCAN+rVV10": 0.69, "HSE06-D3(BJ)": 0.81, "rev-vdW-DF2": 0.7, "RPBE": 0.67}], "agreement": {"margin": 0.03, "all methods but RPBE and ωB97M-V on a cluster": {"on_each_member's_sign": {"agree": 3, "disagree": 0}, "on_each_pair's_order": {"agree": 3, "disagree": 0}}, "all methods": {"on_each_member's_sign": {"agree": 3, "disagree": 0}, "on_each_pair's_order": {"agree": 3, "disagree": 0}}, "HSE06-D3(BJ) against r²SCAN+rVV10": {"on_each_member's_sign": {"agree": 3, "disagree": 0}, "on_each_pair's_order": {"agree": 3, "disagree": 0}, "mean_difference": 0.127, "mean_absolute_difference_as_percent_of_the_mean_size": 16.9, "mean_absolute_difference_in_changes_between_members_as_percent_of_their_mean_size": 29.4}, "rev-vdW-DF2 against r²SCAN+rVV10": {"on_each_member's_sign": {"agree": 3, "disagree": 0}, "on_each_pair's_order": {"agree": 3, "disagree": 0}, "mean_difference": 0.0267, "mean_absolute_difference_as_percent_of_the_mean_size": 3.6, "mean_absolute_difference_in_changes_between_members_as_percent_of_their_mean_size": 14.7}, "RPBE against r²SCAN+rVV10": {"on_each_member's_sign": {"agree": 3, "disagree": 0}, "on_each_pair's_order": {"agree": 3, "disagree": 0}, "mean_difference": -0.0267, "mean_absolute_difference_as_percent_of_the_mean_size": 5.3, "mean_absolute_difference_in_changes_between_members_as_percent_of_their_mean_size": 29.4}, "ωB97M-V on a cluster against r²SCAN+rVV10": {"on_each_member's_sign": {"agree": 2, "disagree": 0}, "on_each_pair's_order": {"agree": 1, "disagree": 0}, "mean_difference": 0.41, "mean_absolute_difference_as_percent_of_the_mean_size": 52.6, "mean_absolute_difference_in_changes_between_members_as_percent_of_their_mean_size": 35.3}}}, {"quantity": "the saddle's energy from the gas, in eV", "methods_and_checks": [{"for": ["Cl", "H"], "about": "Plane-wave PAW DFT on slabs in the DFT code, with no zero-point terms. A learned potential proposed the structures, r²SCAN+rVV10 converged them, and any other method is a single point on those. This sort of step missed our check against measurements. Against 3 measured activation energies of hydrides' and HCl's sticking on Si(001) and Ge(001), with zero-point terms added and the lowest of our mechanisms for each, r²SCAN+rVV10 was off by 0.33 eV on average (98% of their mean size), and too low in each. On the same structures the error was 0.26 eV (77%) in HSE06-D3(BJ), 0.21 eV (62%) in rev-vdW-DF2, 0.19 eV (57%) in RPBE. An apparent activation energy of sticking is only a rough measure of the saddle's energy from the gas. RPBE has no dispersion term, so can put a state that dispersion binds, as it does a large adsorbed molecule, far too high. The methods' agreement is therefore also counted without it. A value “on a cluster” is a hybrid's on the slab, corrected to the named method on a cluster that is cut from it, and so isn't independent of that hybrid's."}, {"for": ["none"], "about": "Plane-wave PAW DFT on slabs in the DFT code, with no zero-point terms. A learned potential proposed the structures, r²SCAN+rVV10 converged them, and any other method is a single point on those. This sort of step missed our check against measurements. Against 3 measured activation energies of hydrides' and HCl's sticking on Si(001) and Ge(001), with zero-point terms added and the lowest of our mechanisms for each, r²SCAN+rVV10 was off by 0.33 eV on average (98% of their mean size), and too low in each. On the same structures the error was 0.26 eV (77%) in HSE06-D3(BJ), 0.21 eV (62%) in rev-vdW-DF2, 0.19 eV (57%) in RPBE. An apparent activation energy of sticking is only a rough measure of the saddle's energy from the gas. RPBE has no dispersion term, so can put a state that dispersion binds, as it does a large adsorbed molecule, far too high. The methods' agreement is therefore also counted without it."}], "members": [{"member": "Cl", "r²SCAN+rVV10": -0.96, "HSE06-D3(BJ)": -0.99, "rev-vdW-DF2": -0.66, "RPBE": 0.22, "ωB97M-V on a cluster": -0.56}, {"member": "H", "r²SCAN+rVV10": -0.6, "HSE06-D3(BJ)": -0.72, "rev-vdW-DF2": -0.38, "RPBE": 0.33, "ωB97M-V on a cluster": -0.33}, {"member": "none", "r²SCAN+rVV10": -0.6, "HSE06-D3(BJ)": -0.68, "rev-vdW-DF2": -0.32, "RPBE": 0.41}], "agreement": {"margin": 0.03, "all methods but RPBE and ωB97M-V on a cluster": {"on_each_member's_sign": {"agree": 3, "disagree": 0}, "on_each_pair's_order": {"agree": 2, "disagree": 0, "too_close_to_tell": 1}}, "all methods": {"on_each_member's_sign": {"agree": 0, "disagree": 3}, "on_each_pair's_order": {"agree": 2, "disagree": 0, "too_close_to_tell": 1}}, "HSE06-D3(BJ) against r²SCAN+rVV10": {"on_each_member's_sign": {"agree": 3, "disagree": 0}, "on_each_pair's_order": {"agree": 2, "disagree": 0, "too_close_to_tell": 1}, "mean_difference": -0.0767, "mean_absolute_difference_as_percent_of_the_mean_size": 10.6, "mean_absolute_difference_in_changes_between_members_as_percent_of_their_mean_size": 25.0}, "rev-vdW-DF2 against r²SCAN+rVV10": {"on_each_member's_sign": {"agree": 3, "disagree": 0}, "on_each_pair's_order": {"agree": 2, "disagree": 0, "too_close_to_tell": 1}, "mean_difference": 0.267, "mean_absolute_difference_as_percent_of_the_mean_size": 37.0, "mean_absolute_difference_in_changes_between_members_as_percent_of_their_mean_size": 22.2}, "RPBE against r²SCAN+rVV10": {"on_each_member's_sign": {"agree": 0, "disagree": 3}, "on_each_pair's_order": {"agree": 2, "disagree": 0, "too_close_to_tell": 1}, "mean_difference": 1.04, "mean_absolute_difference_as_percent_of_the_mean_size": 144.4, "mean_absolute_difference_in_changes_between_members_as_percent_of_their_mean_size": 69.4}, "ωB97M-V on a cluster against r²SCAN+rVV10": {"on_each_member's_sign": {"agree": 2, "disagree": 0}, "on_each_pair's_order": {"agree": 1, "disagree": 0}, "mean_difference": 0.335, "mean_absolute_difference_as_percent_of_the_mean_size": 42.9, "mean_absolute_difference_in_changes_between_members_as_percent_of_their_mean_size": 36.1}}}, {"quantity": "the adsorption energy, in eV", "methods_and_checks": [{"for": ["Cl", "H"], "about": "Plane-wave PAW DFT on slabs in the DFT code, with no zero-point terms. A learned potential proposed the structures, r²SCAN+rVV10 converged them, and any other method is a single point on those. This sort of step missed our check against measurements. Against 3 measured activation energies of hydrides' and HCl's sticking on Si(001) and Ge(001), with zero-point terms added and the lowest of our mechanisms for each, r²SCAN+rVV10 was off by 0.33 eV on average (98% of their mean size), and too low in each. On the same structures the error was 0.26 eV (77%) in HSE06-D3(BJ), 0.21 eV (62%) in rev-vdW-DF2, 0.19 eV (57%) in RPBE. An apparent activation energy of sticking is only a rough measure of the saddle's energy from the gas. RPBE has no dispersion term, so can put a state that dispersion binds, as it does a large adsorbed molecule, far too high. The methods' agreement is therefore also counted without it. A value “on a cluster” is a hybrid's on the slab, corrected to the named method on a cluster that is cut from it, and so isn't independent of that hybrid's."}, {"for": ["none"], "about": "Plane-wave PAW DFT on slabs in the DFT code, with no zero-point terms. A learned potential proposed the structures, r²SCAN+rVV10 converged them, and any other method is a single point on those. This sort of step missed our check against measurements. Against 3 measured activation energies of hydrides' and HCl's sticking on Si(001) and Ge(001), with zero-point terms added and the lowest of our mechanisms for each, r²SCAN+rVV10 was off by 0.33 eV on average (98% of their mean size), and too low in each. On the same structures the error was 0.26 eV (77%) in HSE06-D3(BJ), 0.21 eV (62%) in rev-vdW-DF2, 0.19 eV (57%) in RPBE. An apparent activation energy of sticking is only a rough measure of the saddle's energy from the gas. RPBE has no dispersion term, so can put a state that dispersion binds, as it does a large adsorbed molecule, far too high. The methods' agreement is therefore also counted without it."}], "members": [{"member": "Cl", "r²SCAN+rVV10": -1.91, "HSE06-D3(BJ)": -2.12, "rev-vdW-DF2": -1.67, "RPBE": -0.76, "ωB97M-V on a cluster": -1.99}, {"member": "H", "r²SCAN+rVV10": -1.21, "HSE06-D3(BJ)": -1.41, "rev-vdW-DF2": -1.0, "RPBE": -0.2, "ωB97M-V on a cluster": -1.29}, {"member": "none", "r²SCAN+rVV10": -1.29, "HSE06-D3(BJ)": -1.5, "rev-vdW-DF2": -1.03, "RPBE": -0.27}], "agreement": {"margin": 0.03, "all methods but RPBE and ωB97M-V on a cluster": {"on_each_member's_sign": {"agree": 3, "disagree": 0}, "on_each_pair's_order": {"agree": 2, "disagree": 0, "too_close_to_tell": 1}}, "all methods": {"on_each_member's_sign": {"agree": 3, "disagree": 0}, "on_each_pair's_order": {"agree": 2, "disagree": 0, "too_close_to_tell": 1}}, "HSE06-D3(BJ) against r²SCAN+rVV10": {"on_each_member's_sign": {"agree": 3, "disagree": 0}, "on_each_pair's_order": {"agree": 3, "disagree": 0}, "mean_difference": -0.207, "mean_absolute_difference_as_percent_of_the_mean_size": 14.1, "mean_absolute_difference_in_changes_between_members_as_percent_of_their_mean_size": 1.4}, "rev-vdW-DF2 against r²SCAN+rVV10": {"on_each_member's_sign": {"agree": 3, "disagree": 0}, "on_each_pair's_order": {"agree": 2, "disagree": 0, "too_close_to_tell": 1}, "mean_difference": 0.237, "mean_absolute_difference_as_percent_of_the_mean_size": 16.1, "mean_absolute_difference_in_changes_between_members_as_percent_of_their_mean_size": 7.1}, "RPBE against r²SCAN+rVV10": {"on_each_member's_sign": {"agree": 3, "disagree": 0}, "on_each_pair's_order": {"agree": 3, "disagree": 0}, "mean_difference": 1.06, "mean_absolute_difference_as_percent_of_the_mean_size": 72.1, "mean_absolute_difference_in_changes_between_members_as_percent_of_their_mean_size": 20.0}, "ωB97M-V on a cluster against r²SCAN+rVV10": {"on_each_member's_sign": {"agree": 2, "disagree": 0}, "on_each_pair's_order": {"agree": 1, "disagree": 0}, "mean_difference": -0.08, "mean_absolute_difference_as_percent_of_the_mean_size": 5.1, "mean_absolute_difference_in_changes_between_members_as_percent_of_their_mean_size": 0.0}}}, {"quantity": "the reaction energy, in eV", "methods_and_checks": [{"for": ["Cl", "H"], "about": "Plane-wave PAW DFT on slabs in the DFT code, with no zero-point terms. A learned potential proposed the structures, r²SCAN+rVV10 converged them, and any other method is a single point on those. This sort of step missed our check against measurements. Against 3 measured activation energies of hydrides' and HCl's sticking on Si(001) and Ge(001), with zero-point terms added and the lowest of our mechanisms for each, r²SCAN+rVV10 was off by 0.33 eV on average (98% of their mean size), and too low in each. On the same structures the error was 0.26 eV (77%) in HSE06-D3(BJ), 0.21 eV (62%) in rev-vdW-DF2, 0.19 eV (57%) in RPBE. An apparent activation energy of sticking is only a rough measure of the saddle's energy from the gas. RPBE has no dispersion term, so can put a state that dispersion binds, as it does a large adsorbed molecule, far too high. The methods' agreement is therefore also counted without it. A value “on a cluster” is a hybrid's on the slab, corrected to the named method on a cluster that is cut from it, and so isn't independent of that hybrid's."}, {"for": ["none"], "about": "Plane-wave PAW DFT on slabs in the DFT code, with no zero-point terms. A learned potential proposed the structures, r²SCAN+rVV10 converged them, and any other method is a single point on those. This sort of step missed our check against measurements. Against 3 measured activation energies of hydrides' and HCl's sticking on Si(001) and Ge(001), with zero-point terms added and the lowest of our mechanisms for each, r²SCAN+rVV10 was off by 0.33 eV on average (98% of their mean size), and too low in each. On the same structures the error was 0.26 eV (77%) in HSE06-D3(BJ), 0.21 eV (62%) in rev-vdW-DF2, 0.19 eV (57%) in RPBE. An apparent activation energy of sticking is only a rough measure of the saddle's energy from the gas. RPBE has no dispersion term, so can put a state that dispersion binds, as it does a large adsorbed molecule, far too high. The methods' agreement is therefore also counted without it."}], "members": [{"member": "Cl", "r²SCAN+rVV10": -2.19, "HSE06-D3(BJ)": -2.32, "rev-vdW-DF2": -1.77, "RPBE": -0.83}, {"member": "H", "r²SCAN+rVV10": -2.09, "HSE06-D3(BJ)": -2.23, "rev-vdW-DF2": -1.68, "RPBE": -0.84, "ωB97M-V on a cluster": -2.2}, {"member": "none", "r²SCAN+rVV10": -2.03, "HSE06-D3(BJ)": -2.14, "rev-vdW-DF2": -1.61, "RPBE": -0.71}], "agreement": {"margin": 0.03, "all methods but RPBE and ωB97M-V on a cluster": {"on_each_member's_sign": {"agree": 3, "disagree": 0}, "on_each_pair's_order": {"agree": 3, "disagree": 0}}, "all methods": {"on_each_member's_sign": {"agree": 3, "disagree": 0}, "on_each_pair's_order": {"agree": 2, "disagree": 0, "too_close_to_tell": 1}}, "HSE06-D3(BJ) against r²SCAN+rVV10": {"on_each_member's_sign": {"agree": 3, "disagree": 0}, "on_each_pair's_order": {"agree": 3, "disagree": 0}, "mean_difference": -0.127, "mean_absolute_difference_as_percent_of_the_mean_size": 6.0, "mean_absolute_difference_in_changes_between_members_as_percent_of_their_mean_size": 18.7}, "rev-vdW-DF2 against r²SCAN+rVV10": {"on_each_member's_sign": {"agree": 3, "disagree": 0}, "on_each_pair's_order": {"agree": 3, "disagree": 0}, "mean_difference": 0.417, "mean_absolute_difference_as_percent_of_the_mean_size": 19.8, "mean_absolute_difference_in_changes_between_members_as_percent_of_their_mean_size": 6.2}, "RPBE against r²SCAN+rVV10": {"on_each_member's_sign": {"agree": 3, "disagree": 0}, "on_each_pair's_order": {"agree": 2, "disagree": 0, "too_close_to_tell": 1}, "mean_difference": 1.31, "mean_absolute_difference_as_percent_of_the_mean_size": 62.3, "mean_absolute_difference_in_changes_between_members_as_percent_of_their_mean_size": 68.7}}}]}